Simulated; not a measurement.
{"formula": "CaCo4Sn4Ge2", "space_group": "I-42m", "property": "magnetic moments under pressure", "method": {"name": "r²SCAN, from cells of slightly less and more volume with the shape and atoms relaxed, at 0 K", "program": "dft", "known_error": "In our tests of r²SCAN on three strongly magnetic metals, the net moment's fall with pressure was within 12% of the measured one in two of them, but three times too small in YFe₂, and in 29 crystals whose d ln m/d ln V was 1 or more, another meta-GGA found no magnetic order in half, and typically differed by a factor of two in the rest."}, "notes": ["The values leave out spin–orbit coupling.", "The remaining notes are on the crystal's structure and ground state.", "r²SCAN puts the magnetic metals Cr, Fe and Co too low in energy beside many of their compounds, so one that has been made can seem unstable, most of all where that element is among its competing phases. r²SCAN puts grey tin, the reference for Sn, about 0.1 eV per atom too far below white tin, the metal (against the real difference in Mehl et al., arXiv:2010.07168). So a metal's formation energy can be about 0.1 eV too high for each Sn atom, as our fit to measured intermetallics also finds, with a wide scatter. That changes its energy above the hull only where elemental Sn is a competing phase."], "caution": "The crystal's structure or ground state is in some doubt; see the notes after the results.", "values": {"log_moment_slope_with_log_volume": 4.34, "hydrostatic_bulk_modulus_GPa": 114}, "structure": {"cell": {"a": 6.377, "c": 9.416}, "sites": [["Ca", "2a", 0, 0, 0], ["Co", "8i", 0.1766, 0.1766, 0.4293], ["Sn", "8i", 0.1781, 0.1781, 0.7051], ["Ge", "4c", 0, 0.5, 0]], "relaxed_in": "r²SCAN", "starting_structure": "a calculated one from the Open Quantum Materials Database"}, "ground_state": {"method": "r²SCAN", "program": "dft", "energy_above_hull_meV_per_atom": 66, "magnetic_order": "ferromagnetic", "kind_of_order_is_decided_in_this_method": false}, "notes_on_the_results": {"notes": ["With 2% less and more volume (steps of 0.02 in ln V), and the shape and atoms relaxed, in the same magnetic order, the pressure changes by +2.39 and −2.17 GPa, which is a bulk modulus of 114 GPa. Each 1% of volume changes a by 0.37% and c by 0.27%.", "The integral of the spin density's size, which is 0.05 μB per atom, changes by −8.18% when squeezed and by +9.17% when stretched, so d ln m/d ln V is 4.34. The net moment changes by −0.022 and +0.024 μB per formula unit.", "The remaining notes are on the crystal's structure and ground state.", "The magnetic order is undecided, since the lowest states are too close to rank with confidence. DFT often gives a metal weak moments that the real one lacks, so this one's may not be real."]}, "run_times": {"this_property": ["r²SCAN relaxation in a fixed cell, 5 runs (11 atoms, 8×8×8 k-mesh, spin-polarised): from 20 s (2 steps) to 67 s (3 steps) on 16 vCPUs, summing to 3.2 min."]}}